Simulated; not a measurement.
{"formula": "MgB2S4O16", "space_group": "C2/c", "property": "refractive index and optical absorption", "method": {"name": "r²SCAN by independent particles, moved to HSE06's gap, without excitons, local fields, phonons or spin–orbit coupling", "program": "dft", "known_error": "In our tests on 54 crystals with direct gaps over 1.2 eV, it missed the refractive index measured below the gap by 3% on average, while Abbe numbers were about a quarter too high, and absorption near the edge was often only half the measured."}, "notes": ["The onsets share the error of HSE06's gap. In our tests on 19 crystals other than halides to which it gave over 6 eV, HSE06 missed the measured gap, mostly an edge of absorption, by 0.65 eV on average, and was usually too narrow.", "The remaining notes are on the crystal's structure and ground state.", "The gap in r²SCAN is typically 20 to 30% too narrow, by our tests."], "values": {"refractive_index_at_long_wavelengths": 1.57, "electronic_permittivity": 2.47, "refractive_index_at_589_nm": 1.58, "refractive_index_at_589_nm_by_polarisation": {"along c": 1.57, "perpendicular to the bc plane": 1.58, "along b": 1.59}, "birefringence_at_long_wavelengths": 0.021, "birefringence_at_589_nm": 0.022, "abbe_number": 90, "onset_of_direct_absorption_at_1_per_μm_eV": 9.23, "onset_above_band_gap_eV": 0.72, "onset_of_direct_absorption_at_10_per_μm_eV": 9.86, "direct_absorption_at_589_nm_per_μm": 0, "efficiency_of_an_ideal_solar_cell_0.5_μm_thick_by_direct_absorption_percent": 0.0}, "structure": {"cell": {"a": 17.484, "b": 5.355, "c": 14.377, "beta": 126.06}, "sites": [["Mg", "4e", 0, 0.0916, 0.25], ["B", "8f", 0.2321, 0.2264, 0.1254], ["S", "8f", 0.1312, 0.0764, 0.6657], ["S", "8f", 0.1347, 0.4165, 0.906], ["O", "8f", 0.0778, 0.291, 0.6038], ["O", "8f", 0.0793, 0.3606, 0.3728], ["O", "8f", 0.0839, 0.1844, 0.8684], ["O", "8f", 0.0919, 0.0897, 0.2071], ["O", "8f", 0.1503, 0.0761, 0.0912], ["O", "8f", 0.1955, 0.4442, 0.8626], ["O", "8f", 0.2048, 0.4193, 0.0368], ["O", "8f", 0.2334, 0.1432, 0.7682]], "relaxed_in": "r²SCAN", "starting_structure": "a calculated one from the Open Quantum Materials Database"}, "ground_state": {"method": "r²SCAN", "program": "dft", "energy_above_hull_meV_per_atom": 0, "magnetic_order": "none"}, "notes_on_the_results": {"notes": ["Every transition is moved up by 1.28 eV, which makes the least direct gap 8.52 eV, as in HSE06. That is also its band gap, to within 0.02 eV.", "The transition across r²SCAN's least direct gap, at Γ, is forbidden or nearly so: its Kane energy 2|p|²/m is under 0.01 eV. The first transition at that point whose mean Kane energy is 1 eV or more lies 1.31 eV higher.", "Direct absorption that is under 1 per μm, but can still matter in a thick piece, begins at the least direct gap of 8.52 eV.", "Some polarisation reaches 1 per μm at 9.21 eV, and at 9.42 eV all of them do, a spread of 0.22 eV. The first polarisation lies at 56° from c and the last at 27° from a, 84° apart.", "Up to 16 eV, the mean ε₂, smoothed by 0.1 eV, has a peak of 4.2 at 11.5 eV."]}, "run_times": {"this_property": ["HSE06 single point with band energies (46 atoms, 16 k-points, bands at 4 k-points): 44 s on 16 vCPUs (AMD EPYC).", "r²SCAN single point with independent-particle optics (46 atoms, 36 k-points, 276 bands, k·p interpolation between the k-points): 56 s on 16 vCPUs (AMD EPYC).", "r²SCAN single point with independent-particle optics (46 atoms, 36 k-points, 1 k-point for the optics, 94 empty bands): 25 s on 16 vCPUs (AMD EPYC).", "Together these used 33 vCPU-minutes."]}}